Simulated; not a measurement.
{"formula": "La6CoAu2", "space_group": "P2_1/c", "property": "electric field gradients and quadrupole couplings", "method": {"name": "r²SCAN", "program": "dft", "known_error": "These runs use's own PAW data, which differ from the ground state's."}, "notes": ["The gradients are for atoms at rest. Vzz is the tensor's principal value of largest size. A coupling is the size of eQVzz/h, for the isotope's tabulated quadrupole moment Q (Stone, IAEA, INDC(NDS)-0833, 2021). A site's number counts its element's sites in the structure's order.", "Spin–orbit coupling is left out, which can move the gradients at and beside Au. In our tests it moved some heavy elements' by next to nothing, and Bi's in Bi₂Se₃ by over half.", "At La1, La2, La3 and Co, a coarser mesh of k-points may change the gradient by up to a quarter, or by 0.04 × 10²¹ V/m² where it is small.", "The remaining notes are on the crystal's structure and ground state.", "r²SCAN puts the magnetic metals Cr, Fe and Co too low in energy beside many of their compounds, so one that has been made can seem unstable, most of all where that element is among its competing phases."], "caution": "Some of these results are doubtful; see the notes after them.", "values": {"sites": {"La1": {"Vzz_1e21_V_per_m2": -8.58, "asymmetry": 0.31, "isotope": "139La", "quadrupole_coupling_size_MHz": 42.7, "highest_NQR_line_MHz": 9.07}, "La2": {"Vzz_1e21_V_per_m2": 8.01, "asymmetry": 0.48, "isotope": "139La", "quadrupole_coupling_size_MHz": 39.9, "highest_NQR_line_MHz": 8.34}, "La3": {"Vzz_1e21_V_per_m2": -7.98, "asymmetry": 0.86, "isotope": "139La", "quadrupole_coupling_size_MHz": 39.8, "highest_NQR_line_MHz": 7.85}, "Co": {"Vzz_1e21_V_per_m2": 4.44, "asymmetry": 0.99, "isotope": "59Co", "quadrupole_coupling_size_MHz": 45.1, "highest_NQR_line_MHz": 8.63}, "Au": {"Vzz_1e21_V_per_m2": 11.6, "asymmetry": 0.84, "Vzz_axis": "at 55° to its shortest bond (to La)", "isotope": "197Au", "quadrupole_coupling_size_MHz": 153, "highest_NQR_line_MHz": 85.1}}}, "structure": {"cell": {"a": 7.123, "b": 7.473, "c": 12.375, "beta": 121.28}, "sites": [["La", "4e", 0.1234, 0.0278, 0.2538], ["La", "4e", 0.2496, 0.6958, 0.0672], ["La", "4e", 0.3502, 0.1909, 0.0559], ["Co", "2a", 0, 0, 0], ["Au", "4e", 0.3127, 0.0918, 0.7683]], "relaxed_in": "r²SCAN", "starting_structure": "a calculated one from the Alexandria database"}, "ground_state": {"method": "r²SCAN", "program": "dft", "energy_above_hull_meV_per_atom": 32, "magnetic_order": "none"}, "notes_on_the_results": {"notes": ["By Löwdin's projections in the DFT code, Au's d orbitals hold 9.54 electrons, and dxy + dx²−y² − (dxz + dyz)/2 − dz² is 0.00, with z along the axis of Vzz. These counts move charge from anions to cations, so they compare only between sites with like neighbours, and to about 0.03 electron. A positive imbalance makes Vzz more positive, but uneven p orbitals, which aren't counted, often outweigh it.", "The gradient at Au is less sure than the known error says. Those of linear gold(I) were 11 to 38% too small, and those of square-planar gold(III) up to 1.9 mm/s off, most of all where the measured one is near zero.", "Where the asymmetry is near 1, Vzz's sign and axis say little."]}, "run_times": {"this_property": ["r²SCAN single point with electric field gradients (18 atoms, 336 k-points): 2.4 min on 16 vCPUs (Intel Xeon).", "r²SCAN single point with electric field gradients on a coarser k-mesh as a check (18 atoms, 168 k-points): 4.5 min on 4 vCPUs (Intel Xeon).", "r²SCAN single point (18 atoms, 168 k-points): 52 s on 16 vCPUs (AMD EPYC).", "Together these used 69 vCPU-minutes."]}}